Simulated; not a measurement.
{"formula": "NdCoGa", "space_group": "Pnma", "property": "phonon-limited electrical resistivity", "method": {"name": "An attempt at harmonic phonons and their coupling to the electrons by linear response in r²SCAN, without spin–orbit coupling, and then at the Boltzmann equation, whose result our own script scales to the converged plasma energy", "program": "our DFT code", "known_error": "In our tests it gave 0.35 to 1.6 times the measured resistivities of 37 compounds, and typically 0.85 times, but no crystal in those tests has 4f moments."}, "notes": ["By Drude's formula, the resistivity is scaled from the plasma energy on the Fermi surface's mesh to the converged one. The mean free path isn't scaled, and its change with the mesh isn't given. With an eighth of the points on the mesh for the Fermi surface, the resistivity comes out within 1%, and the wire's differs by under 1%. The full mesh's density of states is within 3% of the converged one. The phonons' own mesh wasn't refined. At q = (0.5, 0, 0), q = (0.5, 0, 0.5), q = (0.5, 0.5, 0) and q = (0.5, 0.5, 0.5) in the reciprocal axes of the cell that is given, where a distortion would double the primitive cell, the phonons are merely interpolated, so an instability there could be missed.", "The 4f moments of Nd, which would scatter the carriers too, are left out.", "The remaining notes are on the crystal's structure and ground state.", "Nd is calculated as trivalent, with its 4f electrons held in the core, so their moment and levels are left out. Its PAW file is pslibrary's, regenerated with an added f projector that was set by agreement with VASP.", "r²SCAN puts the magnetic metals Cr, Fe and Co too low in energy beside many of their compounds, so one that has been made can seem unstable, most of all where that element is among its competing phases.", "A non-collinear magnetic order, of which none was calculated, may be lower.", "r²SCAN can give a metal moments that are too large, or that the real one lacks, and can choose the wrong order."], "caution": "Some of these results are doubtful; see the notes after them.", "values": {"resistivity_300K_microohm_cm": null}, "structure": {"cell": {"a": 7.536, "b": 4.557, "c": 6.794}, "sites": [["Nd", "4c", 0.0352, 0.25, 0.1857], ["Co", "4c", 0.3587, 0.25, 0.9321], ["Ga", "4c", 0.187, 0.25, 0.615]], "relaxed_in": "r²SCAN", "starting_structure": "a calculated one from the Materials Project"}, "ground_state": {"method": "r²SCAN", "program": "our DFT code", "energy_above_hull_meV_per_atom": 75, "magnetic_order_without_4f_moments": "antiferromagnetic"}, "notes_on_the_results": {"notes": ["No value is given. The ground state has moments, which a run in PBEsol didn't keep, and this calculation is of the crystal without them.", "The run's numbers follow all the same. They may be far off.", "Our DFT code relaxed the crystal again in r²SCAN, where its volume is 4.4% smaller and its cell's proportions change by 2%. Linear response gave its harmonic phonons and their coupling to the electrons, on a mesh that stands for a supercell 12 Å wide. The electrons' smearing of 0.4 eV, with which the phonons were calculated, can hide a weak charge-density wave. For the sums over the Fermi surface, the phonons and their coupling were interpolated onto a much denser mesh.", "By the Boltzmann equation, phonons give a perfect crystal 57.3 μΩ cm at 300 K, as the inverse of its mean conductivity. It is 70.1 along a, 61.3 along b and 45.9 along c.", "Carriers, in r²SCAN: a plasma energy of 2.65 eV, 0.65 states per eV per atom at the Fermi level, and a root mean square speed of 0.28 × 10⁶ m/s. The plasma energy is a root mean square over directions. It is 2.44 along a, 2.48 along b and 3.00 along c.", "Scattering: λ = 0.37, and λ_tr = 0.36 with each collision counted by how much it turns the current. Half of λ_tr comes from phonons under 14.5 meV. The lifetime, by Drude's formula, is 12.1 fs.", "In μΩ cm, the resistivity is 1207 λ_tr over the square of the plasma energy in eV, times 0.97 for how fully 300 K excites the phonons, and times 0.97 for the rest: the current favours the states that scatter least, and the bands change within kT of the Fermi level. With only the temperature and the phonons' excitation changed, as in Ziman's formula, it rises by 0.354% per K at 300 K, and falls to 10.2 μΩ cm at 77 K, where that formula errs high. Half of the resistivity at 77 K comes from phonons under 12.1 meV.", "The mean free path, weighted by the current, is 4.05 nm. A square wire 8 nm wide along c, the best of three directions at right angles, would have 64.5 μΩ cm, if its walls scatter every electron diffusely. Wires in other directions may differ: in our two tests on cubic metals, they gave up to 7% more in NiAl, and about twice as much in ReO₃.", "The remaining notes are on the crystal's structure and ground state.", "The crystal's relaxation moved far from the starting structure.", "In its magnetic order, a distortion shifts atoms by up to 0.01 Å, which is averaged out in the structure that is given."]}, "run_times": {"this_property": ["Our DFT code, r²SCAN single point (12 atoms, 54 k-points): 13 s on 4 vCPUs (Intel Xeon).", "Our DFT code, r²SCAN single point (12 atoms, 400 k-points): 9 s on 16 vCPUs (AMD EPYC).", "Our DFT code, r²SCAN relaxation (12 atoms, 168 k-points, 6 steps): 12 s on 16 vCPUs (Intel Xeon).", "Our DFT code, r²SCAN DFPT electron–phonon coupling with its ground state, Boltzmann resistivity and Eliashberg equations (12 atoms, 216 k-points, 8-point q-mesh, 4,096-point fine k- and q-mesh): 1.8 h on 60 vCPUs (Intel Xeon).", "Together these used 107 vCPU-hours."]}}